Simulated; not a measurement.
{"formula": "KSrPtO3", "space_group": "C2/m", "property": "magnetic ground state among collinear orders", "method": {"name": "r²SCAN", "program": "dft", "known_error": "On oxides and halides that come out as metals without a U in our tests, it told rightly whether a magnet has a net moment or is an antiferromagnet in 25 of 44, and gave moments to 32 of 38 that have no magnetic order. Its competing phases and elements may have used any of our builds. Put on one zero, their energies agreed within 0.13 meV per atom in nine of ten, but about one magnetic run in fifty ended in another state."}, "notes": ["The moments are spins alone, and a site's is that within a sphere whose radius is about 0.4 of its atom's shortest bond.", "A label such as O1 counts that element's sites, in the structure's order.", "The values with spin–orbit coupling rest on a further run, with no atom moved and the spins started along c. All the others leave it out.", "Without a U, r²SCAN can turn an insulating oxide or halide with moments into a metal.", "The magnetic orders were compared without spin–orbit coupling, which is strong on Pt, and can change which is lowest.", "r²SCAN can give a metal moments that are too large, or that the real one lacks, and can choose the wrong order."], "caution": "Some of these results are doubtful; see the notes after them.", "structure": {"cell": {"a": 13.623, "b": 3.878, "c": 7.603, "beta": 105.79}, "sites": [["K", "4i", 0.1476, 0, 0.0687], ["Sr", "4i", 0.1566, 0, 0.5839], ["Pt", "4i", 0.496, 0, 0.7266], ["O", "4i", 0.0045, 0, 0.2861], ["O", "4i", 0.3429, 0, 0.6441], ["O", "4i", 0.3525, 0, 0.2015]], "relaxed_in": "r²SCAN", "starting_structure": "a calculated one from the Alexandria database"}, "values": {"magnetic_order": "antiferromagnetic", "kind_of_order_is_decided_in_this_method": false, "net_moment_μB_per_formula_unit": 0.0, "site_moments_μB": {"Pt": [0.38, -0.38], "O1": [0.24, -0.24], "O2": [0.1, -0.1], "O3": [0.12, -0.12]}, "with_spin_orbit": {"sizes_of_spin_moments_μB": {"Pt": 0.23, "O": 0.1}}, "without_it_on_the_same_k_points": {"sizes_of_spin_moments_μB": {"Pt": 0.38, "O": {"from": 0.1, "to": 0.24}}}, "list_of_orders": [{"order": "parallel spins", "energy_meV_per_magnetic_atom": 0}, {"order": "the ground state's order (spins opposed in none of the Pt–Pt pairs at 3.48 Å, all at 4.13 Å and none at 6.93 Å)", "energy_meV_per_magnetic_atom": 0.6}, {"order": "spins opposed in none of the Pt–Pt pairs at 3.48 Å, all at 4.13 Å and all at 6.93 Å", "energy_meV_per_magnetic_atom": 0.6}, {"order": "spins opposed in none of the Pt–Pt pairs at 3.48 Å, none at 4.13 Å and all at 6.93 Å", "energy_meV_per_magnetic_atom": 1.2}]}, "ground_state": {"method": "r²SCAN", "program": "dft", "energy_above_hull_meV_per_atom": 60}, "notes_on_the_results": {"notes": ["By their coarse meshes of k-points, the list's energies can be several meV off.", "The magnetic order is undecided, since the lowest states are too close to rank with confidence. One of them has a net moment of 1.0 μB per formula unit, and the values are for another. Spins are parallel out to 3.88 Å, and opposed in all of the Pt–Pt pairs at 4.13 Å and in none at 5.21 Å. The spins form (001) layers 3.3 to 4.0 Å apart, two up and two down. The pairs that O bridges at over 140° are Pt–O–Pt at 3.88 Å (174°), all parallel.", "This is the lowest state found from 13 collinear starts. The list's distances and energies, per Pt, are from rougher runs with fewer k-points, on the structure relaxed from parallel spins. With the full k-points, and relaxed only where that promised a gain, this state lies 0.4 meV per Pt below parallel spins. Relaxing this order promised next to no gain, so its structure is the one to which the parallel start relaxed. The list leaves out further states, from +5.8 up."]}}